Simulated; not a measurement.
{"formula": "Na2AgCeBr6", "space_group": "C2", "property": "refractive index and optical absorption", "method": {"name": "r²SCAN+U by independent particles, moved to HSE06's gap, without excitons, local fields, phonons or spin–orbit coupling", "program": "dft", "known_error": "We have no test on magnets, and in our tests on 54 other crystals with direct gaps over 1.2 eV, it missed the refractive index measured below the gap by 3% on average."}, "notes": ["Spin–orbit coupling, which is left out, splits a partly filled f shell, and may change the gap and this spectrum markedly.", "The onsets share the error of HSE06's gap. We have no test on such magnets, and in our tests on 44 magnetic insulators of 3d metals HSE06 missed the measured gap by 0.7 eV on average.", "Coordinates of k are in the reciprocal axes of the conventional cell.", "The remaining notes are on the crystal's structure and ground state.", "In our tests on UO₂, CeO₂ and CeF₃, the gap in r²SCAN+U was about 1 to 3 eV too narrow (against the measured gaps in Chen and Kaltsoyannis, J. Phys. Chem. C 126, 11426, 2022; Lukens et al., Chemical Science, 2023; and Itoh et al., Journal of Luminescence, 2009).", "r²SCAN+U can choose the wrong magnetic order, or give one to a crystal that really has none."], "caution": "Some of these results are doubtful; see the notes after them.", "structure": {"cell": {"a": 7.485, "b": 12.823, "c": 6.969, "beta": 110.56}, "sites": [["Na", "2a", 0, 0, 0], ["Na", "2a", 0, 0.3332, 0], ["Ag", "2b", 0, 0.8311, 0.5], ["Ce", "2a", 0, 0.662, 0], ["Br", "4c", 0.2332, 0.8294, 0.2542], ["Br", "4c", 0.25, 0.4974, 0.2442], ["Br", "4c", 0.2531, 0.1704, 0.2447]], "relaxed_in": "r²SCAN+U (U = 1 eV on Ce)", "starting_structure": "a calculated one, made by putting other elements into a structure from the Materials Project or the Crystallography Open Database and relaxing it with the learned potential PET-OMat"}, "values": {"refractive_index_at_long_wavelengths": 1.72, "electronic_permittivity": 2.95, "refractive_index_at_589_nm": 1.74, "refractive_index_at_589_nm_by_polarisation": {"at 32° from c": 1.73, "at 12° from a": 1.74, "along b": 1.75}, "birefringence_at_long_wavelengths": 0.015, "birefringence_at_589_nm": 0.015, "abbe_number": 44, "onset_of_direct_absorption_at_1_per_μm_eV": 5.35, "onset_above_band_gap_eV": 0.78, "onset_of_direct_absorption_at_10_per_μm_eV": 6.26, "direct_absorption_at_589_nm_per_μm": 0, "efficiency_of_an_ideal_solar_cell_0.5_μm_thick_by_direct_absorption_percent": 0.0}, "ground_state": {"method": "r²SCAN+U", "program": "dft", "energy_above_hull_meV_per_atom": 25, "magnetic_order": "ferromagnetic", "kind_of_order_is_decided_in_this_method": false}, "notes_on_the_results": {"notes": ["Every transition is moved up by 2.54 eV, which makes the least direct gap 4.68 eV, as in HSE06. The band gap in HSE06 is 4.58 eV, and without phonons nothing is absorbed between the two.", "The transition across r²SCAN+U's least direct gap, at the zone-boundary point k = (0, 1, 0.5), is forbidden or nearly so: its Kane energy 2|p|²/m is under 0.01 eV. No transition at that point up to 3.0 eV higher has a mean Kane energy of 1 eV.", "Direct absorption that is under 1 per μm, but can still matter in a thick piece, begins at the least direct gap of 4.68 eV.", "The polarisations' onsets lie close together: their spread, from where one reaches 1 per μm to where all do, is 0.01 eV.", "Up to 12 eV, the mean ε₂, smoothed by 0.1 eV, has 6 peaks, of which the lowest in energy and the most prominent are 0.19 at 5.4 eV, 4.4 at 8.2 eV, 4.0 at 9.1 eV and 4.1 at 9.8 eV.", "The shift exceeds the gap that it corrects, so the strength of the absorption near the edge is uncertain. Where that absorption is strong, the index is uncertain too, even at long wavelengths. In a magnet one shift for all transitions is crude, and those within an ion's own shell, which colour many such crystals, are missing. r²SCAN+U misplaces the f levels of Ce, so the transitions from or to them are unreliable.", "The remaining notes are on the crystal's structure and ground state.", "The magnetic order is undecided, since the lowest states are too close to rank with confidence."]}, "run_times": {"this_property": ["HSE06 single point with band energies (10 atoms, 3×3×3 k-mesh, bands at 8 k-points, spin-polarised): 4.7 min on 16 vCPUs (Intel Xeon).", "r²SCAN+U single point with independent-particle optics, 2 runs (10 atoms, 160 k-points, spin-polarised): 52 s (1 k-point for the optics, 32 empty bands) and 12 min (67 empty bands, k·p interpolation between the k-points) on 16 vCPUs.", "Together these used 4.8 vCPU-hours."]}}